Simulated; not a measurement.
{"formula": "CaZnOS", "space_group": "P6_3mc", "property": "effective masses", "method": {"name": "r²SCAN without spin–orbit coupling or phonons, as the bare bands' conductivity masses, averaged over each edge's carriers at 300 K", "program": "The DFT code and BoltzTraP2 26.3.1", "known_error": "In our tests against HSE06 with spin–orbit coupling, r²SCAN's mean masses were 8% off for the electrons of 12 semiconductors and 13% off for the holes of nine, which were mostly too light."}, "notes": ["A carrier's mass is the harmonic mean over directions.", "The distance to the next band is the least at one k-point, among the states within 0.1 eV of the edge.", "The remaining notes are on the crystal's structure and ground state.", "The gap in r²SCAN is typically 20 to 30% too narrow, by our tests."], "structure": {"cell": {"a": 3.75, "c": 11.332}, "sites": [["Ca", "2b", "1/3", "2/3", 0], ["Zn", "2a", 0, 0, 0.229], ["O", "2a", 0, 0, 0.0616], ["S", "2b", "1/3", "2/3", 0.3107]], "relaxed_in": "r²SCAN", "starting_structure": "a calculated one from the Materials Project"}, "values": {"electron_mass_mₑ": 0.29, "electron_masses_by_direction_mₑ": {"in the ab plane": 0.27, "along c": 0.37}, "electron_density_of_states_mass_mₑ": 0.29, "effective_density_of_conduction_states_at_300_K_per_cm3": 3.9e+18, "conduction_bottom_at": "Γ", "distance_to_the_next_conduction_band_eV": 0.58, "hole_mass_mₑ": 1.0, "hole_masses_by_direction_mₑ": {"in the ab plane": 0.77, "along c": 2.7}, "hole_density_of_states_mass_mₑ": 1.8, "effective_density_of_valence_states_at_300_K_per_cm3": 6.1e+19, "valence_top_at": "Γ", "distance_to_the_next_valence_band_eV": 0.0}, "ground_state": {"method": "r²SCAN", "program": "dft", "energy_above_hull_meV_per_atom": 5, "magnetic_order": "none"}, "notes_on_the_results": {"notes": ["Two bands meet at the valence top."]}, "run_times": {"this_property": ["r²SCAN single point with band energies, 4 runs (8 atoms, 72 k-points): from 5 s (bands at 19 k-points) to 8 s (bands at 61 k-points) on 4 vCPUs (AMD EPYC), summing to 26 s.", "r²SCAN single point with band energies, 2 runs (8 atoms, 72 k-points, bands at 320 k-points): 8 to 10 s each on 16 vCPUs (AMD EPYC).", "BoltzTraP2, band interpolation and Boltzmann transport (8 atoms, 6 bands, 162 irreducible k-points): 20 s on 4 vCPUs (AMD EPYC).", "Together these used 7.9 vCPU-minutes."]}}